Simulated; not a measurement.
{"molecule": "ReOCl2", "what": "How dichlorooxorhenium ionises, takes up an electron and breaks into ions, in the gas", "formula": "Cl2ORe", "about": "Each species is calculated as one molecule in vacuum, in its lowest form found. Molecules are chosen to fill series, and some have never been made.", "series": ["The ions of MOCl2, in the gas", "The ions of ReOₙCl2, in the gas", "The ions of ReOClₙ, in the gas", "Ions by the loss of O from MOCl2, in the gas", "Ions by the loss of O from ReOClₙ, in the gas", "Ions by the loss of Cl from MOCl2, in the gas", "Ions by the loss of Cl from ReOₙCl2, in the gas", "Ions by the loss of Cl from ReOClₙ, in the gas"], "method": {"program": "PySCF 2.15.1, with density fitting. Our own code converges most of its orbitals, by direct minimisation, moves the atoms, and does some of its sums in a faster order.", "structures": "Relaxed in ωB97X-D3(BJ) and def2-TZVP (def2-SVP on C and H past 12 atoms), with core potentials beyond Kr, and with diffuse s and p functions for an anion. Differences of its forces gave the harmonic vibrations. Hirshfeld's charges and spins rest on spherical, spin-restricted Hartree–Fock atoms in their ground configurations, with fractional fillings.", "search": "A neutral's shapes, conformers and spins were searched with the learned potential OrbMol-v2, and then with DFT. Each ion was relaxed in its likely spins, first in def2-SVP, from the neutral's structure, from forms that the potential proposed and, with up to 8 atoms, from stretched and bent ones. It's the lowest form that any start reached, even if its bonds changed. Other isomers weren't searched for, and may lie lower.", "energies": "Differences of single points on those structures, with all electrons and scalar relativity (X2C), in x2c-TZVPPall with diffuse s, p and d functions (on H, x2c-TZVPall with a diffuse s). Each electronic state is the lowest found in ωB97X-D3(BJ), and the other methods start from it. Open shells are unrestricted, and so is a singlet where that was found to lower it. The main method is ωB97M-V, whose VV10 term is added after convergence, and B2GP-PLYP is a double hybrid. Each species has the spin that is lowest in ωB97M-V, unless all three other functionals put another lower. PBE0, and r²SCAN more so, tend to spread a hole or an extra electron too widely, which makes such ions too stable. An anion counts only if it holds its electron, in ωB97M-V and at its own structure, since the energy of one that doesn't depends on the basis.", "CCSD(T)": "On BHandHLYP's determinant of the same state, in x2c-QZVPPall with diffuse s to f functions (on H, x2c-TZVPPall with diffuse s and p). The empty orbitals are cut to the natural ones with fillings over about 10⁻⁴, and MP2 adds the rest. The valence is correlated, with the outer core of groups 1 to 12 and the filled d shell of groups 13 and 14. It isn't extrapolated to a complete basis.", "shared_terms": "Every method's value includes the same spin–orbit shift, from two-component X2C with Boettger's screening, in a split-valence basis, with 30% exact and 70% non-collinear Slater exchange, whose spin part is scaled where a transition metal's spin would otherwise change. In tests that scaling itself lowered a state by up to 0.14 eV (2% of an ionisation energy), and which states had it isn't recorded. The shift can also miss much of a degenerate level's lowering, which matters most in small radicals of heavy metals. Adiabatic values and thresholds are for 0 K, with the same unscaled zero-point energies. Vertical ones have none. An affinity is positive where the anion lies below the neutral.", "neutrals_whose_search_was_refined_in_PBE0-D3(BJ)_in_dft": ["ReCl2"]}, "checks_against_measurements": ["On 24 measured vertical ionisation energies of transition metals' compounds (d⁰ and d¹⁰ halides and oxides, metallocenes and two carbonyls), ωB97M-V is off by a mean of 0.22 eV (2.3%), which passes the limit of 5% that was set beforehand, as do its trends. It had no case like this one, so this counts as unchecked.", "On 23 measured adiabatic ionisation energies of transition metals' compounds (small oxides, carbonyls, Cp compounds and three monofluorides), ωB97M-V is off by a mean of 0.22 eV (2.9%), which passes the limit of 5% that was set beforehand, as do its trends. It had no case like this one, so this counts as unchecked.", "On 36 measured adiabatic electron affinities of transition metals' compounds (mostly oxides and carbonyls, with only two halides), ωB97M-V is off by a mean of 0.20 eV (9.8%), which passes the limit of 12% that was set beforehand, as do its trends. It had no case like this one, so this counts as unchecked.", "On 14 measured vertical detachment energies (two thirds of them of metal halides' closed-shell anions), ωB97M-V is off by a mean of 0.13 eV (2.7%), but that is too few to judge. It gave no value for 1 more. Its mean signed error is -2.0%, and its largest is 0.22 eV. Its differences between related molecules are 17% off, and 5 of the 5 that are clearly not zero have the right sign. The other methods' mean errors are PBE0-D3(BJ) 11.1% on 14, r²SCAN-D4 15.0% on 14, B2GP-PLYP-D3(BJ) 5.4% on 14, CCSD(T) 1.2% on 14.", "On 16 measured thresholds of dissociative ionisation (of halomethanes, three hydrides and three carbonyls), ωB97M-V is off by a mean of 0.25 eV (2.1%), which passes the limit of 3% that was set beforehand, as do its trends. It had no case like this one, so this counts as unchecked.", "Vertical affinities and the other thresholds have no check of their own."], "check_of_the_search": "120 of these molecules, of up to 25 atoms, were drawn at random and calculated again from other starts, with twice the search. Of 63 main-group ones, 59 kept their ionisation energies and adiabatic affinity within 0.05 eV (about 0.5% of an ionisation energy), and in 1 a value changed by over 0.2 eV or only one search found the ion. Of 57 with a transition metal, 54 kept their ionisation energies and adiabatic affinity within 0.05 eV (about 0.5% of an ionisation energy), and in none a value changed by over 0.2 eV or only one search found the ion.", "check_in_a_second_code": "Psi4 1.11 repeated ωB97M-V's single points for 56 small molecules drawn at random, from its own first guess and with no search for the electronic state. Of 99 adiabatic ionisation energies and affinities, 88 agree within 0.02 eV (about 0.2% of an ionisation energy, or 1% of an affinity), and 9 differ by over 0.1 eV. In 8 of those Psi4's total energies are the higher, as they would be if it stopped in a higher state. The median difference is 0.3 meV. ", "doubts": ["Some of these results are doubtful; see the notes after them."], "ionisation": {"vertical_ionisation_energy": {"eV": {"ωB97M-V": 9.24, "PBE0-D3(BJ)": 9.01, "r²SCAN-D4": 8.89, "B2GP-PLYP-D3(BJ)": 9.16, "CCSD(T)": 9.12}, "agreement": "They agree on its sign, and span 0.35 eV (4% of ωB97M-V's).", "of_which_eV": {"spin–orbit": 0.05}}, "adiabatic_ionisation_energy": {"eV": {"ωB97M-V": 9.18, "PBE0-D3(BJ)": 8.95, "r²SCAN-D4": 8.84, "B2GP-PLYP-D3(BJ)": 9.1, "CCSD(T)": 9.09}, "agreement": "They agree on its sign, and span 0.34 eV (4% of ωB97M-V's).", "of_which_eV": {"zero-point": 0.0, "spin–orbit": 0.03}}, "the_ion's_relaxation_from_the_neutral's_structure_in_ωB97M-V_eV": -0.05, "the_orbital_that_is_emptied_in_ωB97M-V": {"percent_on": {"Re 5d": 73, "Re 6s": 22}, "rms_radius_Å": 1.3, "without_that_electron_it_is_a": "triplet"}}, "attachment": {"vertical_electron_affinity": {"eV": {"ωB97M-V": 1.81, "PBE0-D3(BJ)": 1.75, "r²SCAN-D4": 1.6, "B2GP-PLYP-D3(BJ)": 1.76, "CCSD(T)": 1.85}, "agreement": "They agree on its sign, and span 0.25 eV (14% of ωB97M-V's).", "of_which_eV": {"spin–orbit": -0.06}}, "adiabatic_electron_affinity": {"eV": {"ωB97M-V": 1.97, "PBE0-D3(BJ)": 1.86, "r²SCAN-D4": 1.73, "B2GP-PLYP-D3(BJ)": 1.91, "CCSD(T)": 2.02}, "agreement": "They agree on its sign, and span 0.29 eV (15% of ωB97M-V's).", "of_which_eV": {"zero-point": 0.02, "spin–orbit": -0.05}}, "anion's_vertical_detachment_energy": {"eV": {"ωB97M-V": 2.08, "PBE0-D3(BJ)": 1.99, "r²SCAN-D4": 1.84, "B2GP-PLYP-D3(BJ)": 2.01, "CCSD(T)": 2.1}, "agreement": "They agree on its sign, and span 0.26 eV (12% of ωB97M-V's).", "of_which_eV": {"spin–orbit": -0.09}}, "the_ion's_relaxation_from_the_neutral's_structure_in_ωB97M-V_eV": -0.12, "the_extra_electron's_orbital_in_the_relaxed_anion_in_ωB97M-V": {"percent_on": {"Re 5d": 86, "Cl 3p": 13}, "rms_radius_Å": 1.4, "without_that_electron_it_is_a": "doublet"}}, "breaking": {"a_threshold_is": "The least energy that an electron has to bring, for two parts at rest in their lowest forms. An ion can appear later than that, since no barrier or rate of breaking is calculated, and attachment happens only at the molecule's resonances, which aren't calculated either. A negative threshold means that the step gives out energy. To break a bond into neutrals or an ion pair, an electron usually has to excite the molecule first, which can take several eV more than the energy given. Only the breaks that are listed were calculated, and another, such as one within a ligand or the loss of H2 or HX, may need less.", "breaks": [{"parts": [{"species": "ReCl2", "name": "rhenium dichloride", "spins": {"ReCl2": "sextet", "ReCl2⁺": "quintet", "ReCl2⁻": "quintet"}, "in_ωB97M-V_eV": {"adiabatic ionisation energy": 8.88, "adiabatic electron affinity": 2.44}}, {"species": "O", "name": "oxygen atom", "spins": {"O": "triplet", "O⁺": "quartet", "O⁻": "doublet"}, "in_ωB97M-V_eV": {"adiabatic ionisation energy": 13.79, "adiabatic electron affinity": 1.47}}], "thresholds": [{"bond dissociation energy at 0 K": "ReOCl2 → ReCl2 + O", "eV": {"ωB97M-V": 6.45, "PBE0-D3(BJ)": 6.28, "r²SCAN-D4": 6.78, "B2GP-PLYP-D3(BJ)": 6.82, "CCSD(T)": 6.46}, "agreement": "They agree on its sign, and span 0.54 eV (8% of ωB97M-V's).", "of_which_eV": {"zero-point": -0.1, "spin–orbit": 0.19}}, {"dissociative ionisation": "e⁻ + ReOCl2 → ReCl2⁺ + O + 2 e⁻", "eV": {"ωB97M-V": 15.33, "PBE0-D3(BJ)": 15.1, "r²SCAN-D4": 15.45, "B2GP-PLYP-D3(BJ)": 15.63, "CCSD(T)": 15.44}, "agreement": "They agree on its sign, and span 0.53 eV (3% of ωB97M-V's).", "of_which_eV": {"zero-point": -0.09, "spin–orbit": 0.12}, "dissociation_energy_of_ReOCl2⁺_into_these_in_ωB97M-V_eV": 6.14}, {"dissociative ionisation": "e⁻ + ReOCl2 → ReCl2 + O⁺ + 2 e⁻", "eV": {"ωB97M-V": 20.23, "PBE0-D3(BJ)": 20.11, "r²SCAN-D4": 20.47, "B2GP-PLYP-D3(BJ)": 20.47, "CCSD(T)": 19.96}, "agreement": "They agree on its sign, and span 0.51 eV (3% of ωB97M-V's).", "of_which_eV": {"zero-point": -0.1, "spin–orbit": 0.19}, "dissociation_energy_of_ReOCl2⁺_into_these_in_ωB97M-V_eV": 11.05}, {"dissociative attachment": "e⁻ + ReOCl2 → ReCl2⁻ + O", "eV": {"ωB97M-V": 4.01, "PBE0-D3(BJ)": 4.24, "r²SCAN-D4": 4.84, "B2GP-PLYP-D3(BJ)": 4.52, "CCSD(T)": 4.21}, "agreement": "They agree on its sign, and span 0.83 eV (21% of ωB97M-V's).", "of_which_eV": {"zero-point": -0.1, "spin–orbit": 0.18}, "dissociation_energy_of_ReOCl2⁻_into_these_in_ωB97M-V_eV": 5.98}, {"dissociative attachment": "e⁻ + ReOCl2 → ReCl2 + O⁻", "eV": {"ωB97M-V": 4.98, "PBE0-D3(BJ)": 4.91, "r²SCAN-D4": 5.29, "B2GP-PLYP-D3(BJ)": 5.45, "CCSD(T)": 5.06}, "agreement": "They agree on its sign, and span 0.54 eV (11% of ωB97M-V's).", "of_which_eV": {"zero-point": -0.1, "spin–orbit": 0.19}, "dissociation_energy_of_ReOCl2⁻_into_these_in_ωB97M-V_eV": 6.95}, {"ion pair": "e⁻ + ReOCl2 → ReCl2⁺ + O⁻ + e⁻", "eV": {"ωB97M-V": 13.86, "PBE0-D3(BJ)": 13.73, "r²SCAN-D4": 13.96, "B2GP-PLYP-D3(BJ)": 14.25, "CCSD(T)": 14.05}, "agreement": "They agree on its sign, and span 0.52 eV (4% of ωB97M-V's).", "of_which_eV": {"zero-point": -0.09, "spin–orbit": 0.11}}]}, {"parts": [{"species": "ReOCl", "name": "chlorooxorhenium", "spins": {"ReOCl": "triplet", "ReOCl⁺": "quartet", "ReOCl⁻": "doublet"}, "in_ωB97M-V_eV": {"adiabatic ionisation energy": 9.1, "adiabatic electron affinity": 2.13}}, {"species": "Cl", "name": "chlorine atom", "spins": {"Cl": "doublet", "Cl⁺": "triplet", "Cl⁻": "singlet"}, "in_ωB97M-V_eV": {"adiabatic ionisation energy": 12.99, "adiabatic electron affinity": 3.59}}], "thresholds": [{"bond dissociation energy at 0 K": "ReOCl2 → ReOCl + Cl", "eV": {"ωB97M-V": 4.3, "PBE0-D3(BJ)": 4.33, "r²SCAN-D4": 4.42, "B2GP-PLYP-D3(BJ)": 4.39, "CCSD(T)": 4.26}, "agreement": "They agree on its sign, and span 0.16 eV (4% of ωB97M-V's).", "of_which_eV": {"zero-point": -0.05, "spin–orbit": -0.23}}, {"dissociative ionisation": "e⁻ + ReOCl2 → ReOCl⁺ + Cl + 2 e⁻", "eV": {"ωB97M-V": 13.4, "PBE0-D3(BJ)": 13.23, "r²SCAN-D4": 13.27, "B2GP-PLYP-D3(BJ)": 13.44, "CCSD(T)": 13.22}, "agreement": "They agree on its sign, and span 0.22 eV (2% of ωB97M-V's).", "of_which_eV": {"zero-point": -0.04, "spin–orbit": 0.04}, "dissociation_energy_of_ReOCl2⁺_into_these_in_ωB97M-V_eV": 4.22}, {"dissociative ionisation": "e⁻ + ReOCl2 → ReOCl + Cl⁺ + 2 e⁻", "eV": {"ωB97M-V": 17.29, "PBE0-D3(BJ)": 17.31, "r²SCAN-D4": 17.45, "B2GP-PLYP-D3(BJ)": 17.27, "CCSD(T)": 17.16}, "agreement": "They agree on its sign, and span 0.29 eV (2% of ωB97M-V's).", "of_which_eV": {"zero-point": -0.05, "spin–orbit": -0.2}, "dissociation_energy_of_ReOCl2⁺_into_these_in_ωB97M-V_eV": 8.11}, {"dissociative attachment": "e⁻ + ReOCl2 → ReOCl⁻ + Cl", "eV": {"ωB97M-V": 2.17, "PBE0-D3(BJ)": 2.34, "r²SCAN-D4": 2.49, "B2GP-PLYP-D3(BJ)": 2.25, "CCSD(T)": 2.04}, "agreement": "They agree on its sign, and span 0.45 eV (21% of ωB97M-V's).", "of_which_eV": {"zero-point": -0.07, "spin–orbit": -0.29}, "dissociation_energy_of_ReOCl2⁻_into_these_in_ωB97M-V_eV": 4.14}, {"dissociative attachment": "e⁻ + ReOCl2 → ReOCl + Cl⁻", "eV": {"ωB97M-V": 0.72, "PBE0-D3(BJ)": 0.81, "r²SCAN-D4": 0.85, "B2GP-PLYP-D3(BJ)": 0.88, "CCSD(T)": 0.73}, "agreement": "They agree on its sign, and span 0.16 eV (22% of ωB97M-V's).", "of_which_eV": {"zero-point": -0.05, "spin–orbit": -0.19}, "dissociation_energy_of_ReOCl2⁻_into_these_in_ωB97M-V_eV": 2.69}, {"ion pair": "e⁻ + ReOCl2 → ReOCl⁺ + Cl⁻ + e⁻", "eV": {"ωB97M-V": 9.82, "PBE0-D3(BJ)": 9.71, "r²SCAN-D4": 9.7, "B2GP-PLYP-D3(BJ)": 9.94, "CCSD(T)": 9.7}, "agreement": "They agree on its sign, and span 0.24 eV (2% of ωB97M-V's).", "of_which_eV": {"zero-point": -0.04, "spin–orbit": 0.08}}]}], "notes": ["In ωB97M-V the lowest dissociative ionisation here is e⁻ + ReOCl2 → ReOCl⁺ + Cl + 2 e⁻, at 13.40 eV. It's the lowest in the other methods too.", "In ωB97M-V the lowest dissociative attachment here is e⁻ + ReOCl2 → ReOCl + Cl⁻, at 0.72 eV. It's the lowest in the other methods too."]}, "structures": [{"species": "ReOCl2", "spin": "doublet", "⟨S²⟩_in_ωB97M-V": 0.76, "spins_relaxed": ["doublet", "quartet"], "starts_relaxed": {"by the learned potential": 34, "by DFT": 10}, "in_ωB97X-D3(BJ)": {"parts": [{"part": "Re", "count": 1, "Hirshfeld_charge_e": 0.42, "Hirshfeld_spin": 0.85}, {"part": "O", "count": 1, "distances_Å": {"Re–O": 1.642}, "Hirshfeld_charge_e": -0.21, "Hirshfeld_spin": -0.04}, {"part": "Cl", "count": 2, "distances_Å": {"Re–Cl": 2.214}, "Hirshfeld_charge_e": -0.11, "Hirshfeld_spin": 0.09}], "angles_degrees": {"Cl–Re–Cl": [122], "Cl–Re–O": [119]}, "zero_point_energy_eV": 0.152, "harmonic_wavenumbers_cm⁻¹": "108 141 205 422 444 1138", "atoms_Å": "Re 0.000 0.000 0.000; O 0.675 -0.967 -1.143; Cl 0.140 2.197 -0.228; Cl -1.027 -0.929 1.727"}}, {"species": "ReOCl2⁺", "spin": "triplet", "⟨S²⟩_in_ωB97M-V": 2.02, "spins_relaxed": ["singlet", "triplet"], "electronic_energies_of_other_low_spins_over_this_one_eV": {"singlet": {"ωB97M-V": 0.03, "PBE0-D3(BJ)": 0.13, "r²SCAN-D4": 0.02, "B2GP-PLYP-D3(BJ)": -0.06, "note": "This is a mixture of spins (⟨S²⟩ is 0.52 in ωB97M-V), so the pure singlet's gap may differ much."}}, "starts_relaxed": {"by the learned potential": 40, "by DFT": 16}, "in_ωB97X-D3(BJ)": {"parts": [{"part": "Re", "count": 1, "Hirshfeld_charge_e": 0.89, "Hirshfeld_spin": 1.74}, {"part": "O", "count": 1, "distances_Å": {"Re–O": 1.637}, "Hirshfeld_charge_e": -0.09, "Hirshfeld_spin": -0.08}, {"part": "Cl", "count": 2, "distances_Å": {"Re–Cl": 2.171}, "Hirshfeld_charge_e": 0.1, "Hirshfeld_spin": 0.17}], "angles_degrees": {"Cl–Re–Cl": [120], "Cl–Re–O": [120]}, "zero_point_energy_eV": 0.157, "harmonic_wavenumbers_cm⁻¹": "85 118 202 478 496 1147", "atoms_Å": "Re 0.000 0.000 0.000; O 0.676 -0.949 -1.150; Cl 0.117 2.161 -0.169; Cl -1.013 -0.902 1.695"}}, {"species": "ReOCl2⁻", "spin": "singlet", "spins_relaxed": ["singlet", "triplet", "quintet"], "electronic_energies_of_other_low_spins_over_this_one_eV": {"triplet": {"ωB97M-V": 0.21, "PBE0-D3(BJ)": 0.15, "r²SCAN-D4": 0.06, "B2GP-PLYP-D3(BJ)": 0.28}}, "starts_relaxed": {"by the learned potential": 60, "by DFT": 25}, "in_ωB97X-D3(BJ)": {"parts": [{"part": "Re", "count": 1, "Hirshfeld_charge_e": 0.01}, {"part": "O", "count": 1, "distances_Å": {"Re–O": 1.662}, "Hirshfeld_charge_e": -0.34}, {"part": "Cl", "count": 1, "distances_Å": {"Re–Cl": 2.297}, "Hirshfeld_charge_e": -0.33}, {"part": "Cl", "count": 1, "distances_Å": {"Re–Cl": 2.297}, "Hirshfeld_charge_e": -0.33}], "angles_degrees": {"Cl–Re–Cl": [119], "Cl–Re–O": [120, 121]}, "zero_point_energy_eV": 0.132, "harmonic_wavenumbers_cm⁻¹": "87 158 167 354 357 1014", "atoms_Å": "Re 0.000 0.000 0.000; O 0.689 -0.970 -1.160; Cl 0.101 2.287 -0.184; Cl -1.071 -0.926 1.808"}}], "notes_on_the_results": {"doubts": ["CCSD(T) is unsure, since its triples move it by 0.94 eV for e⁻ + ReOCl2 → ReCl2 + O⁺ + 2 e⁻ (and over 0.6 eV for 4 more thresholds).", "The methods disagree on the spin of ReOCl2⁺: the singlet is lower in B2GP-PLYP-D3(BJ), by up to 0.06 eV. The relaxed ReOCl2⁺ is taken as the triplet in every method."]}, "run_times": ["search over shapes, conformers and spins, with the learned potential OrbMol-v2, 2 runs (3 to 4 atoms): 26 to 27 s each on 4 vCPUs (AMD EPYC).", "ωB97X-D3(BJ) relaxations of a neutral species, with its vibrations, and its single points in four functionals and with spin–orbit coupling, and its ions at that structure, its Hartree–Fock orbitals and its dipole in small fields, in PySCF, 5 runs (1 to 4 atoms): 20 to 896 s each on 4 vCPUs (AMD EPYC, Intel Xeon).", "CCSD(T) in a quadruple-zeta basis, in PySCF, 6 runs (4 atoms): 255 to 724 s each on 16 vCPUs (AMD EPYC).", "search over the ions' shapes, conformers and spins, with the learned potential OrbMol-v2, 3 runs (3 to 4 atoms): 29 to 43 s each on 4 vCPUs (AMD EPYC, Intel Xeon).", "ωB97X-D3(BJ) relaxations of a cation, with its vibrations, and its single points in four functionals and with spin–orbit coupling, in PySCF, 5 runs (1 to 4 atoms): 7 to 1,097 s each on 4 vCPUs (AMD EPYC).", "ωB97X-D3(BJ) relaxations of an anion, with its vibrations, and its single points in four functionals and with spin–orbit coupling, in PySCF, 5 runs (1 to 4 atoms): 10 to 1,272 s each on 4 vCPUs (AMD EPYC).", "CCSD(T) in a quadruple-zeta basis, in PySCF, 12 runs (3 atoms): 212 to 600 s each on 8 vCPUs (AMD EPYC, Intel Xeon).", "CCSD(T) in a quadruple-zeta basis, in PySCF, 6 runs (1 atoms): 5 to 10 s each on 4 vCPUs (AMD EPYC).", "a repeat of two charges' ωB97M-V single points, for the orbital between them, in PySCF (4 atoms): 81 s on 4 vCPUs (AMD EPYC)."]}